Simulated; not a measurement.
{"formula": "AgAlP2S6", "space_group": "C2", "property": "Pockels effect", "method": {"name": "r²SCAN perturbation theory for χ⁽²⁾, the Raman tensors and the Born charges, and r²SCAN+rVV10 finite displacements for the vibrations at Γ, in a clamped cell at 0 K and at low optical frequency", "program": "The DFT code, with our own scripts for combining those by Veithen, Gonze and Ghosez's formula", "known_error": "In our tests on ten bulk crystals with gaps over 1.5 eV in r²SCAN, a main entry was typically 16% from the measured one and 0.6 to 1.3 times it, but three or four times off against films of AlN and GaN, and other entries were rougher."}, "notes": ["r is in Voigt's notation, with x along a, y along b and z normal to both. Symmetry gives the entries that aren't listed, and all change sign in the inverted crystal.", "Each largest value is over all polarisations of the light and directions of the field. The field's sense, which isn't given, is the one that makes r positive, and its parts' signs follow that.", "A field E changes the refractive index n by −n³rE/2.", "The electrons' and the ions' parts are given for the six largest entries only.", "The remaining notes are on the crystal's structure and ground state.", "r²SCAN+rVV10 puts Cu's and Ag's filled d levels too high, so such a compound's gap is typically 0.6 to 1.1 eV too narrow, and can close."], "structure": {"cell": {"a": 6.016, "b": 10.429, "c": 6.762, "beta": 106.75}, "sites": [["Ag", "2a", 0, 0, 0], ["Al", "2a", 0, 0.666, 0], ["P", "4c", 0.0554, 0.3334, 0.1697], ["S", "4c", 0.2134, 0.506, 0.2516], ["S", "4c", 0.2265, 0.6803, 0.7514], ["S", "4c", 0.2549, 0.8131, 0.249]], "relaxed_in": "r²SCAN+rVV10", "starting_structure": "a calculated one, made by putting other elements into a structure from the Materials Project or the Crystallography Open Database and relaxing it with the learned potential PET-OMat"}, "values": {"largest_r_pm_per_V": 1.74, "largest_n3r_pm_per_V": 32.1, "largest_n3r_over_the_permittivity_along_the_field_pm_per_V": 2.69, "of_the_largest_r": {"light_polarised": "at θ = 89° from z and φ = 33° from x", "field": "at θ = 89° from z and φ = 26° from x", "electrons_part_pm_per_V": 1.56, "ions_part_pm_per_V": 0.18, "clamped_permittivity_along_the_field": 12.4, "vibrations_that_give_most": [{"frequency_cm-1": 293, "part_pm_per_V": -0.68, "kinetic_energy": "71% on S and 24% on Al"}, {"frequency_cm-1": 183, "part_pm_per_V": 0.64, "kinetic_energy": "92% on S"}, {"frequency_cm-1": 269, "part_pm_per_V": 0.51, "kinetic_energy": "77% on S and 16% on P"}]}, "of_the_largest_n3r_over_the_permittivity": {"light_polarised": "at θ = 88° from z and φ = 36° from x", "field": "at θ = 50° from z and φ = 19° from x", "refractive_index": 2.642, "r_pm_per_V": 1.36, "electrons_part_pm_per_V": 1.21, "ions_part_pm_per_V": 0.15, "clamped_permittivity_along_the_field": 9.32, "vibrations_that_give_most": [{"frequency_cm-1": 293, "part_pm_per_V": -0.6, "kinetic_energy": "71% on S and 24% on Al"}, {"frequency_cm-1": 183, "part_pm_per_V": 0.56, "kinetic_energy": "92% on S"}]}, "r_pm_per_V": {"r61": 1.72, "r12": 1.71, "r22": -1.53, "r32": 0.61, "r43": 0.17, "r52": 0.04, "r63": 0.03, "r41": 0.02}, "electrons_parts_pm_per_V": {"r61": 1.54, "r12": 1.54, "r22": -1.4, "r32": 0.23, "r43": 0.14, "r52": 0.03}, "ions_parts_pm_per_V": {"r61": 0.18, "r12": 0.16, "r22": -0.13, "r32": 0.39, "r43": 0.03, "r52": 0.01}, "refractive_indices_for_light_polarised": {"at θ = 1° from z and φ = 0° from x": 2.061, "along a": 2.642, "along b": 2.645}}, "ground_state": {"method": "r²SCAN+rVV10", "program": "dft", "energy_above_hull_meV_per_atom": 0, "magnetic_order": "none"}, "notes_on_the_results": {"notes": ["The electrons' response keeps r²SCAN's own gap, which is about 2.2 eV on its k-mesh, though a mesh can miss the band edges. The cell is clamped, as above its acoustic resonances, so the part that a piezoelectric strain adds is left out.", "The product n³r is largest for about the same light and field as r."]}, "run_times": {"this_property": ["r²SCAN DFPT Raman tensors and χ⁽²⁾ with their ground state (10 atoms, 4×4×4 k-mesh, 5×5×5 k-mesh for the density and further k-points of its own for the field's response): 3.2 min on 16 vCPUs (Intel Xeon).", "r²SCAN+rVV10 finite-difference Γ-point phonons with their ground state (10 atoms, 100 k-points): 81 s on 16 vCPUs (AMD EPYC).", "r²SCAN DFPT permittivity and Born charges with their ground state (10 atoms, 100 k-points, further k-points of its own for the field's response): 20 s on 16 vCPUs (AMD EPYC).", "Together these used 78 vCPU-minutes."]}}